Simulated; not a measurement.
{"formula": "MnNbO3", "space_group": "P-1", "property": "refractive index and optical absorption", "method": {"name": "r²SCAN+U by independent particles, moved to HSE06's gap, without excitons, local fields, phonons or spin–orbit coupling", "program": "dft", "known_error": "We have no test on magnets, and in our tests on 54 other crystals with direct gaps over 1.2 eV, it missed the refractive index measured below the gap by 3% on average."}, "notes": ["In a magnet one shift for all transitions is crude, and those within an ion's own shell, which colour many such crystals, are missing.", "The onsets share the error of HSE06's gap. In our tests on 44 magnetic insulators of 3d metals, HSE06 missed the measured gap, mostly an edge of absorption, by 0.7 eV on average, and was usually too wide.", "Coordinates of k are in the reciprocal axes of the conventional cell.", "The remaining notes are on the crystal's structure and ground state.", "In our tests on oxides, the gap in r²SCAN with a U missed measured ones by 0.5 eV on average, and was about as often too wide as too narrow.", "r²SCAN+U can choose the wrong magnetic order, or give one to a crystal that really has none."], "structure": {"cell": {"a": 5.137, "b": 5.236, "c": 5.702, "alpha": 66.43, "beta": 64.26, "gamma": 61.34}, "sites": [["Mn", "2i", 0.1391, 0.1501, 0.0726], ["Nb", "2i", 0.3667, 0.3608, 0.4639], ["O", "2i", 0.0463, 0.4727, 0.2626], ["O", "2i", 0.2795, 0.9327, 0.7204], ["O", "2i", 0.4455, 0.7447, 0.2351]], "relaxed_in": "r²SCAN+U (U = 1.7 eV on Mn)", "starting_structure": "a calculated one from the Open Quantum Materials Database"}, "values": {"refractive_index_at_long_wavelengths": 2.46, "electronic_permittivity": 6.04, "refractive_index_at_589_nm": 2.77, "refractive_index_at_589_nm_by_polarisation": {"at 55° from c": 2.38, "at 22° from a": 2.83, "at 30° from b": 3.06}, "birefringence_at_long_wavelengths": 0.459, "birefringence_at_589_nm": 0.676, "abbe_number": null, "onset_of_direct_absorption_at_1_per_μm_eV": 1.84, "onset_above_band_gap_eV": 0.16, "onset_of_direct_absorption_at_10_per_μm_eV": 2.1, "direct_absorption_at_589_nm_per_μm": 10, "efficiency_of_an_ideal_solar_cell_0.5_μm_thick_by_direct_absorption_percent": 23.1}, "ground_state": {"method": "r²SCAN+U", "program": "dft", "energy_above_hull_meV_per_atom": 43, "magnetic_order": "antiferromagnetic"}, "notes_on_the_results": {"notes": ["Every transition is moved up by 0.87 eV, which makes the least direct gap 1.84 eV, as in HSE06. The band gap in HSE06 is 1.67 eV, and without phonons nothing is absorbed between the two.", "The transition across r²SCAN+U's least direct gap, at the zone-boundary point k = (0, 0.5, 0), is weak: its Kane energy 2|p|²/m is 0.18 eV, as a mean over polarisations. The first transition at that point whose mean Kane energy is 1 eV or more lies 2.10 eV higher.", "Some polarisation reaches 1 per μm at 1.84 eV, and at 1.94 eV all of them do, a spread of 0.10 eV. The first polarisation lies at 24° from b and the last at 51° from a, 89° apart.", "Up to 9 eV, the mean ε₂, smoothed, has 5 peaks, of which the lowest in energy and the most prominent are 2.8 at 2.2 eV, 7.7 at 4.0 eV, 3.4 at 5.3 eV and 4.8 at 7.4 eV.", "Light of 589 nm lies above the direct gap, so the index there is the real part of a complex one, which we haven't tested and which can change fast with the wavelength. The mean index doesn't rise from 656 nm to 486, where it is 2.98 and 2.41, so it has no Abbe number.", "Sunlight (AM1.5G) offers 23.2 mA/cm² above the band gap of 1.67 eV, of which a film 500 nm thick on a mirror, with no reflection at its front, absorbs 18.3 by direct transitions. With only the radiative loss of a perfect absorber with that gap, a film's efficiency would be 23.1%.", "The remaining notes are on the crystal's structure and ground state.", "The crystal's relaxation began in space group R-3 with 10 atoms in the primitive cell, and didn't keep that symmetry."]}, "run_times": {"this_property": ["HSE06 single point with band energies (10 atoms, 4×4×4 k-mesh, bands at 1 k-point, spin-polarised): 43 s on 16 vCPUs (AMD EPYC).", "r²SCAN+U single point with independent-particle optics, 2 runs (10 atoms, 7×7×7 k-mesh, spin-polarised): 61 s (1 k-point for the optics, 34 empty bands) and 6.8 min (48 empty bands) on 16 vCPUs (AMD EPYC).", "Together these used 2.3 vCPU-hours."]}}